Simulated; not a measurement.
{"formula": "SbPO2F6", "space_group": "P-1", "property": "refractive index and optical absorption", "method": {"name": "r²SCAN+rVV10 by independent particles, moved to HSE06's gap, without excitons, local fields, phonons or spin–orbit coupling", "program": "dft", "known_error": "In our tests on three crystals of molecules or rare-gas atoms the refractive index was 6 to 9% too high, partly because their relaxed cells are denser than the measured ones."}, "notes": ["If p, d or f levels of Sb form a band edge, spin–orbit coupling mixes them, which can brighten a weak or forbidden transition, though not one that parity forbids, and can shrink the spread between polarisations.", "The onsets rest on HSE06's gap, which is too narrow in such crystals, and leave out excitons, which lower a real edge and so take back much of that error, or reverse it. In our two tests, that gap lay 0.3 and 0.4 eV above the measured edge of absorption.", "The remaining notes are on the crystal's structure and ground state.", "In a crystal of molecules, the gap in r²SCAN+rVV10 was typically 35 to 45% narrower than by G₀W₀ in our tests."], "values": {"refractive_index_at_long_wavelengths": 1.47, "electronic_permittivity": 2.16, "refractive_index_at_589_nm": 1.48, "refractive_index_at_589_nm_by_polarisation": {"at 38° from c": 1.47, "at 55° from c": 1.48, "at 31° from b": 1.49}, "birefringence_at_long_wavelengths": 0.025, "birefringence_at_589_nm": 0.025, "abbe_number": 84, "onset_of_direct_absorption_at_1_per_μm_eV": 7.47, "onset_above_band_gap_eV": 0.55, "onset_of_direct_absorption_at_10_per_μm_eV": 7.94, "direct_absorption_at_589_nm_per_μm": 0, "efficiency_of_an_ideal_solar_cell_0.5_μm_thick_by_direct_absorption_percent": 0.0}, "structure": {"cell": {"a": 5.412, "b": 7.226, "c": 7.145, "alpha": 87.62, "beta": 77.6, "gamma": 84.26}, "sites": [["Sb", "2i", 0.0843, 0.2386, 0.2496], ["P", "2i", 0.2735, 0.8032, 0.3289], ["O", "2i", 0.054, 0.7263, 0.4664], ["O", "2i", 0.2885, 0.0099, 0.3263], ["F", "2i", 0.1126, 0.5476, 0.8038], ["F", "2i", 0.1801, 0.9138, 0.7432], ["F", "2i", 0.2277, 0.1845, -0.0064], ["F", "2i", 0.2657, 0.7388, 0.1315], ["F", "2i", 0.3512, 0.3724, 0.2778], ["F", "2i", 0.4781, 0.2862, 0.6314]], "relaxed_in": "r²SCAN+rVV10", "starting_structure": "a calculated one from the Materials Project"}, "ground_state": {"method": "r²SCAN+rVV10", "program": "dft", "energy_above_hull_meV_per_atom": 0, "magnetic_order": "none"}, "notes_on_the_results": {"notes": ["Every transition is moved up by 1.33 eV, which makes the least direct gap 6.96 eV, as in HSE06. The band gap in HSE06 is 6.92 eV, and without phonons nothing is absorbed between the two.", "The transition across r²SCAN+rVV10's least direct gap, at Γ, is forbidden or nearly so: its Kane energy 2|p|²/m is under 0.01 eV. The first transition at that point whose mean Kane energy is 1 eV or more lies 0.90 eV higher.", "Direct absorption that is under 1 per μm, but can still matter in a thick piece, begins at the least direct gap of 6.96 eV.", "Some polarisation reaches 1 per μm at 7.37 eV, and at 7.62 eV all of them do, a spread of 0.25 eV. The first polarisation lies at 26° from a and the last at 26° from c, 80° apart.", "Up to 14 eV, the mean ε₂, smoothed by 0.1 eV, has peaks of 1.3 at 8.4 eV, 1.8 at 11.5 eV and 3.1 at 13.1 eV."]}, "run_times": {"this_property": ["HSE06 single point with band energies (20 atoms, 24 k-points, bands at 5 k-points): 21 s on 16 vCPUs (AMD EPYC).", "r²SCAN+rVV10 single point with independent-particle optics (20 atoms, 60 k-points, 137 bands, k·p interpolation between the k-points): 27 s on 16 vCPUs (AMD EPYC).", "r²SCAN+rVV10 single point with independent-particle optics (20 atoms, 60 k-points, 1 k-point for the optics, 41 empty bands): 16 s on 16 vCPUs (AMD EPYC).", "Together these used 17 vCPU-minutes."]}}